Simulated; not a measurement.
{"film": "amorphous InGaZnO₄ of low density (5.53 g/cm³)", "defect": "an oxygen vacancy", "method": "Plane-wave PAW DFT in VASP 6.6.1, with the potentials In_d, Ga_d_GW, Zn, O and H, at 450 eV, in a periodic amorphous cell of about 72 metal atoms, made self-consistent at the one k-point (¼, ¼, ¼). Each run begins with a rough one in PBEsol, which in a charged cell gives a BRMIX warning, as it starts from neutral atoms. Every run is a single point at a structure that r²SCAN relaxed in our DFT code, in a cell that a learned potential had quenched. A defect's structure is a minimum from a search about one site. It needn't be the lowest there, nor its charge the stable one. The cell has one defect for about 100 O, and a uniform background cancels any charge. Its O are matched to the perfect film's by the least movement, which also names any vacant site, and a distance from the defect is from the nearest of that site and its H. r²SCAN and LAK are meta-GGAs, and HSE06 is a screened hybrid. A shift is a core electron's binding energy, as XPS sees it, less its element's mean in the perfect cell. An initial-state shift has no hole, and is that of the depth of r²SCAN's 1s level, for the metals too. A shift with the hole comes from the cost in total energy of taking an electron from one atom's O 1s, In 3d, Ga 2p or Zn 2p shell and out of the cell, while the valence electrons relax, without spin, and the atoms and the other core electrons are held. That cost less the 1s level's depth is set against its mean over eight O, or two atoms of that metal, drawn at random from the perfect cell, and the difference is added to the initial-state shift. A defect's cell is aligned with the perfect one on the levels of the half of the atoms that lie furthest from the defect. The atoms described are any hydroxyl's O, the nearest metal to any H on metal and, where electrons are trapped, the nearby metal or pair of metals whose spheres gain most s electrons in r²SCAN. Beside an H, those must also match the metals that hold the electrons in our DFT code. If that leaves no O or no metal, the most changed one is added, which is that within 4 Å whose 1s level the defect moves most, up or down. In, Ga and Zn count as bonded to O within 2.65, 2.35 and 2.5 Å, and to H within 2.45, 2.2 and 2.25, and H to O within 1.3.", "film's_making": "The film is modelled by 8 cubic, periodic and stoichiometric cells of 168 atoms, with no surface and no hydrogen of their own. A learned potential cooled each from a melt, at 10 K/ps from 1,900 to 700 K, in a swollen box that it then released, which left it less dense, with wider voids. r²SCAN relaxed the cells to zero pressure, though a cube keeps a shear stress of about 1 GPa, and aged them: it put a vacancy (neutral, and +2) or a proton at each O, or a hydride beside each metal atom, relaxed, undid that and relaxed again, and kept any form that was over 0.04 eV lower with no O–O or metal–metal bond. A wider search can still find lower ones. A sputtered or ALD film isn't made so, and its structure may differ.", "known_errors": "An initial-state shift can have the wrong sign beside a defect: in our first 450 or so defects, r²SCAN's hole added 0.4 to 1.0 eV at a hydroxyl, and took 0.3 to 1.0 eV from a metal with trapped electrons, 0.2 ± 0.1 from a hydride's metal and 0.1 ± 0.2 from an O beside a vacancy. Beside a charged defect that was alone, with no free carriers, the shifts would be roughly 0.2 eV higher for each positive charge and lower for each negative one, which can be 100% of them, and that isn't added. The few drawn atoms leave the zero of the shifts with a hole unsure by about 0.04 eV, or 8% of a shift of 0.5 eV. In five defects' cells, a cutoff of 600 eV or four k-points moved r²SCAN's shifts by at most 0.01 eV, or 2% of their mean size. Between gases, such shifts were within about 5% of those of PySCF with all electrons, though each metal had only two or three gases. No larger cell was tried, and no second code has repeated a film.", "lab_check": "Against hydroxyls' measured O 1s shifts in eight crystalline hydroxides and oxyhydroxides, r²SCAN's were 14% (0.16 eV) off on average, mostly too small, which passes our bar of 25%. LAK's and HSE06's were 12% off. In amorphous InGaZnO₄, ZnGa₂O₄ and ZnAl₂O₄, seven separations of O 1s from a metal's line, less the same in that metal's own oxide, were 92% (0.23 eV) off in r²SCAN, which misses that bar, though the sources themselves scatter by 0.1 to 0.3 eV. The shifts of metal–metal bonds in GaSe and InSe had the right sign and were 33% too small, but are too few for a test. No shift at a vacancy or a hydride was checked.", "series": "XPS shifts: oxygen vacancies in amorphous InGaZnO₄ of low density (5.53 g/cm³)", "cell": {"name": "cell 5, site 166", "atoms_with_no_defect": "In24 Ga24 Zn24 O96", "side_Å": 13.09, "film's_density_g/cm³": 5.53}, "charge": "+2", "metals_about_the_vacant_site_in_the_perfect_film": "GaZn3", "atoms_within_4_Å_of_the_defect_or_described_below,_by_their_numbers_in_this_cell,_xyz_in_Å": "the vacant site: 0.00 0.00 0.00; Ga 43: 0.72 -0.10 2.17; Zn 59: 0.86 1.40 -1.97; O 120: 2.27 0.40 1.16; O 145: -1.06 -0.66 2.42; O 97: 0.15 -0.08 -2.88; O 79: -2.88 0.94 0.46; Zn 69: -2.76 -0.67 1.32; O 163: 1.82 2.58 -0.76; O 116: 0.35 1.50 3.05; Zn 52: -0.36 -3.13 -1.42; O 141: 0.11 -3.48 0.39; O 112: 1.49 -2.61 -1.86; Ga 37: 2.82 2.15 0.70; O 157: 1.76 -1.47 2.83; O 136: -0.94 3.49 0.55; O 110: 2.61 0.39 -2.55; Ga 36: 1.67 -1.28 -3.06; Zn 62: 2.03 -3.18 -0.10; Zn 53: -1.67 -0.30 -3.42; O 144: -2.59 1.30 -2.55; O 77: -1.62 -2.36 -2.66; Ga 39: 3.32 -1.12 1.82; Zn 57: -0.08 3.25 2.25", "atoms": [{"line": "O 1s of atom 79", "is": "the most changed O within 4 Å", "neighbours_(and_how_many_O_each_metal_has)": "Zn at 1.83 Å (3 O), Ga at 1.84 Å (4 O), In at 2.15 Å (6 O)", "from_the_defect_Å": 3.07, "in_the_perfect_film": "Zn at 1.88 Å (3 O), Ga at 1.90 Å (4 O), Zn at 1.99 Å (4 O), In at 2.21 Å (6 O)", "moved_from_there_Å": 0.11, "initial-state_shift_in_r²SCAN_eV": -0.15, "of_which_the_change_from_the_perfect_film_eV": -0.91, "shift_with_the_hole_eV": {"r²SCAN": -0.17, "LAK": -0.16, "HSE06": -0.15}}, {"line": "Ga 2p of atom 43", "is": "the most changed metal within 4 Å", "neighbours": "O at 1.84, 1.87, 1.88 and 1.92 Å; nearest metal Ga at 2.82 Å", "from_the_defect_Å": 2.29, "in_the_perfect_film": "O at 1.86, 1.91, 1.91, 2.06 and 2.07 Å; nearest metal Zn at 2.71 Å", "moved_from_there_Å": 0.41, "initial-state_shift_in_r²SCAN_eV": 0.77, "of_which_the_change_from_the_perfect_film_eV": 0.61, "shift_with_the_hole_eV": {"r²SCAN": 0.71, "LAK": 0.7, "HSE06": 0.78}}], "other_atoms_within_4_Å": {"columns": "the atom (and its neighbours), its distance from the defect in Å, its initial-state shift in r²SCAN, and the change in that from the perfect film, in eV", "rows": ["Zn 59 (4 O, was 5 O) 2.57 0.30 0.16", "O 120 (Ga3) 2.58 0.78 0.89", "O 145 (InGaZn2) 2.72 0.52 0.51", "O 97 (GaZn2, was GaZn3) 2.88 -0.70 0.02", "Zn 69 (3 O) 3.13 0.86 -0.25", "O 163 (InGaZn) 3.25 0.25 0.08", "O 116 (InGaZn2) 3.42 0.71 0.39", "Zn 52 (4 O) 3.46 -0.13 -0.11", "O 141 (InZn2) 3.51 -0.50 0.21", "O 112 (GaZn2, was GaZn3) 3.54 -0.93 -0.46", "Ga 37 (4 O) 3.61 0.44 0.44", "O 157 (Ga2Zn) 3.64 0.37 0.24", "O 136 (In2Zn) 3.66 -0.37 -0.09", "O 110 (InGa2Zn) 3.67 -0.06 -0.21", "Ga 36 (5 O) 3.71 -0.57 -0.22", "Zn 62 (4 O) 3.77 -0.39 -0.16", "Zn 53 (5 O) 3.82 -0.33 -0.04", "O 144 (Ga2Zn) 3.87 0.12 -0.19", "O 77 (InZn3) 3.90 0.30 -0.11", "Ga 39 (4 O) 3.95 0.25 0.22", "Zn 57 (4 O) 3.95 0.43 -0.01"]}, "initial-state_shifts_in_r²SCAN_of_the_cell's_95_O": {"mean_change_from_the_perfect_film_of_the_13_within_4_Å_eV": 0.03, "greatest_eV": {"here": 0.88, "at_the_same_sites_in_the_perfect_film": 0.98}, "number_over_+0.8_eV": {"here": 3, "at_the_same_sites_in_the_perfect_film": 4}}, "rough_addition_to_the_shifts_beside_the_defect_if_it_were_alone,_with_no_background_or_free_carriers,_as_a_point_charge_in_the_film's_calculated_static_permittivity_eV": 0.46, "mean_seconds_for_one_hole_on_16_vCPUs,_with_the_last_two_starting_from_r²SCAN's_orbitals": {"the start in PBEsol": 272, "r²SCAN": 470, "LAK": 571, "HSE06": 2902}, "run_times": ["r²SCAN ground state, with core levels and field gradients, in VASP, 2 runs (167 to 168 atoms): 653 to 847 s each on 16 vCPUs (AMD EPYC, Intel Xeon).", "single points with a core hole in r²SCAN, then LAK, then HSE06, in VASP, 2 runs (167 atoms): 3,890 to 4,546 s each on 16 vCPUs (AMD EPYC).", "LAK ground state, with core levels and field gradients, in VASP (167 atoms): 865 s on 16 vCPUs (AMD EPYC).", "HSE06 ground state, with core levels and field gradients, in VASP (167 atoms): 3,214 s on 16 vCPUs (AMD EPYC)."]}